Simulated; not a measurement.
{"formula": "Rh2MoO6", "space_group": "P4_2/mnm", "property": "orbital make-up of the electronic states", "method": {"name": "r²SCAN, with Löwdin's projections of the states", "program": "our DFT code", "known_error": "In our tests on 61 crystals, our DFT code and VASP agreed within 0.05 eV on a centre and 1 point on a share nine times in ten, but another choice of orbitals often changes a share by 10 to 60% of itself, and typically moves a centre by 0.1 eV, or by 0.3 for an early metal's d and 0.7 for a metal's p."}, "notes": ["Our DFT code projects the states on free atoms' orbitals, made orthogonal by Löwdin's method, and our own script averages over energy, so counts and shares are approximate.", "A shell's centre is the mean energy of the middle 80% of its filled states, over all its element's atoms, and its marks are the means around their 10% and 90% points. Its count includes its share of the bonds, so a formally empty shell has one too.", "What a shell has below the lowest energy that is counted, as in the 2s bands of N, O and F, is left out, so its count can be short.", "Energies are from the Fermi level, and states are counted down to −12 eV. A shell may have gaps between its marks, so its centre is a mean and needn't be a level. Weight in a distant band can pull a mark far out, and the centre too.", "Densities of states are of both spins, and are converged to about 5%, except beside narrow peaks and in dips. Those at the Fermi level are averaged over about 0.1 eV, so beside a steep edge they take in its tail.", "The rest of the states lies in shells that aren't named, such as most elements' outer s, or in no orbital, as between the atoms. Most metals' empty p shells aren't projected on, so their neighbours' counts and shares take in part of that weight."], "values": {"filled_shells": {"Rh 4d": {"electrons_per_atom": 7.2, "centre_eV": -2.99, "lower_mark_eV": -7.1, "upper_mark_eV": -0.7}, "Mo 4d": {"electrons_per_atom": 3.4, "centre_eV": -5.52, "lower_mark_eV": -7.9, "upper_mark_eV": -1.2}, "O 2p": {"electrons_per_atom": 4.8, "centre_eV": -4.83, "lower_mark_eV": -7.4, "upper_mark_eV": -1.8}}, "states_at_the_fermi_level_per_eV_per_atom": 0.27, "mean_states_per_eV_per_atom_in_ranges_from_the_fermi_level": {"−1.5 to 0 eV": 0.68, "−0.3 to 0 eV": 0.51, "0 to 0.3 eV": 0.22, "0 to 1.5 eV": 0.3}, "shares_at_the_fermi_level_percent": {"Rh 4d": 48, "O 2p": 37, "Mo 4d": 13, "the rest": 2}, "states_at_the_fermi_level_per_eV_per_atom_of_its_element": {"Rh 4d": 0.58, "Mo 4d": 0.32, "O 2p": 0.15}}, "structure": {"cell": {"a": 4.61, "c": 9.07}, "sites": [["Rh", "4e", 0, 0, 0.3314], ["Mo", "2a", 0, 0, 0], ["O", "4f", 0.3019, 0.3019, 0], ["O", "8j", 0.3033, 0.3033, 0.3435]], "relaxed_in": "r²SCAN", "starting_structure": "a measured one from the Crystallography Open Database"}, "ground_state": {"method": "r²SCAN", "program": "our DFT code", "energy_above_hull_meV_per_atom": 0, "magnetic_order": "none"}, "notes_on_the_results": {"notes": ["Within 1.5 eV of the Fermi level the density of states, per eV and atom and averaged over about 0.1 eV, is highest (1.27) at −1.30 eV. It stays above half of that from −1.73 to −0.88 eV. Within 1.5 eV of the Fermi level it is lowest (0.17) at +1.45 eV."]}, "run_times": {"this_property": ["Our DFT code, r²SCAN single point with density of states (18 atoms, 256 k-points, 1,568-point k-mesh for the density of states): 21 s on 16 vCPUs (AMD EPYC)."]}}